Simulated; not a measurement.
{"formula": "CaLa2Ru", "space_group": "R-3m", "property": "Mössbauer parameters", "of": {"nucleus": "99Ru"}, "method": {"name": "r²SCAN", "program": "dft", "known_error": "In our tests its isomer shifts missed 11 measured ones by 0.06 mm/s on average, of a range of 1.9."}, "notes": ["The parameters are for atoms at rest. Velocities are for the γ ray of 89.4 keV. The coupling is eQVzz, for the excited level's tabulated quadrupole moment Q of +231 mb (Stone, IAEA, INDC(NDS)-0833, 2021).", "The isomer shift is against Ru metal, from the density at the nucleus by a straight line that is fitted to the measured shifts of 11 sites. Four of those are complex ions, which we calculated in salts of our own choice. We haven't compared this nucleus's calculated couplings with measured ones."], "structure": {"cell": {"a": 4.108, "c": 29.594}, "sites": [["Ca", "3a", 0, 0, 0], ["La", "6c", 0, 0, 0.2182], ["Ru", "3b", 0, 0, 0.5]], "relaxed_in": "r²SCAN", "starting_structure": "a calculated one from the Alexandria database"}, "values": {"sites": {"Ru": {"isomer_shift_mm_per_s": 0.35, "quadrupole_coupling_mm_per_s": -0.14, "Vzz_1e21_V_per_m2": -1.8, "asymmetry": 0, "Vzz_axis": "along c"}}}, "ground_state": {"method": "r²SCAN", "program": "dft", "energy_above_hull_meV_per_atom": 85, "magnetic_order": "none"}, "notes_on_the_results": {"notes": ["By Löwdin's projections, Ru's d orbitals hold 7.63 electrons, and dxy + dx²−y² − (dxz + dyz)/2 − dz² is −0.02, with z along the axis of Vzz. These counts move charge from anions to cations, so they compare only between sites with like neighbours, and to about 0.03 electron. A positive imbalance makes Vzz more positive, but uneven p orbitals, which aren't counted, often outweigh it.", "The remaining notes are on the crystal's structure and ground state.", "Another structure of this formula, one from Alexandria in space group C2/m, lies 52 meV per atom below the crystal."]}, "run_times": {"this_property": ["r²SCAN single point with electric field gradients, 2 runs (4 atoms): 10 s (3,267 k-points) and 23 s (7,744 k-points) on 16 vCPUs (Intel Xeon).", "r²SCAN single point (4 atoms, 2,000 k-points): 33 s on 4 vCPUs (Intel Xeon).", "Together these used 11 vCPU-minutes."]}}